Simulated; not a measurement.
{"material": "amorphous SiO₂/largely crystalline HfO₂ with an oxide layer of 75% Ga and 25% W", "family": "dipole layers between amorphous silica and largely crystalline hafnia", "design": {"dopant": "W", "codopant": "Ga", "share": 75}, "added_cations_1e14_per_cm2": {"Ga": 5.44, "W": 1.81}, "method": "Learned potentials made this structure. NEP89 quenched the two films, and PET-MAD relaxed them, and then, with every mass set to 25 u, melted the middle of the stack at 5000 K, held it at 3200 K for 4.5 ps, cooled it to 1400 K in 9 ps and then to 100 K, and relaxed it. r²SCAN at 500 eV (PAW, Γ point, dipole correction) then relaxed it for up to 12 steps, towards 0.12 eV/Å. Atoms tagged 0 stayed where the potentials put them, and those tagged 2 moved as one body. The undoped stacks' and crystalline oxides' values were calculated beforehand in the DFT code, with the same PAW files. A threshold shift is the vacuum step of a blank, which is the same stack with a layer of HfO₂, less this stack's.", "check_against_measurements": "This method missed its check: for six elements, differences between mean shifts were 0.32 V off, where 0.25 was allowed and predicting no change gives 0.44. That supports a large change's direction, and not its size. The other quantities are unchecked. No measured shift was compared for Ga. No measured shift was compared for W.", "limits": "There is no silicon channel, gate metal or fixed charge, and the layer was put at the interface by hand. The potentials have no explicit long-range electrostatics. PET-MAD's energies favour large dipoles more than r²SCAN's do, so it probably exaggerates differences between layers. The slab's free faces can set its gap. The melt's height is fixed by an assumed volume for each oxide, which the added thickness mostly repeats.", "note": "This is one small glass. Its step scatters from glass to glass by 0.6 to 1.2 V, depending on the layer, so only the mean of many is a prediction. A state's shares are as the DFT code divides it among the atoms, and another division would give other shares.", "zero_of_the_shifts": "The blank only adds HfO₂ to HfO₂, which should shift nothing, yet its vacuum step lies 0.26 ± 0.05 V from that of the stack with no layer, for an unknown cause. So the zero of these shifts is unsure by about that much, and those from the blank were mostly more negative than the measured ones.", "threshold_shift_of_all_cells_V": {"mean": 0.185, "standard_error": 0.071, "cells": 127, "mean_from_the_stack_with_no_layer": 0.453}, "r2SCAN": {"vacuum_step_hafnia_less_silica_eV": -1.986, "slab_gap_eV": 3.637, "highest_filled_state_shares": {"O": 0.96, "Si": 0.03, "Hf": 0.0, "Ga": 0.01, "W": 0.0}, "lowest_empty_state_shares": {"O": 0.39, "Si": 0.01, "Hf": 0.05, "Ga": 0.01, "W": 0.54}, "threshold_shift_V": 1.01, "largest_force_left_eV_per_angstrom": 0.113, "dopants": {"Ga": {"effective_coordination_number": 4.07, "oxygen_bond_angstrom": 1.853, "share_of_its_oxygens_on_Si": 0.25, "share_of_its_oxygens_on_Hf": 0.6}, "W": {"effective_coordination_number": 4.92, "oxygen_bond_angstrom": 1.86, "share_of_its_oxygens_on_Si": 0.2, "share_of_its_oxygens_on_Hf": 0.5}}, "Si_O_Si_bridges": 43, "oxygens_on_one_Si": 10, "O_O_bonds": 0}, "structure_from_the_learned_potentials": {"cell_angstrom": [10.5, 10.5, 29.0], "elements": "O O O O O O Si O Si Si Si O O O O O Si Si Si O O O O O O Si Si Si O O O Si O O O O Si O O O O Si O O O O Si Si O O Si Si O O Si O O O O O Si Si Si Si O O O Si O O O Si O O Hf O O Hf O Hf O O O Hf O Hf O O O O Hf O Hf Hf Hf Hf O O O O O O Hf O O O Hf O Hf O O O O Hf O O Hf Hf O O O Hf O O Hf O Hf O O O Hf Hf O O O Hf Hf O O O O Hf O O O O O O Ga O Ga O W O Ga O O O O Ga O W Ga Ga O O O", "tags": "10111001101101000101001001100010000101111001000010001111001111100101010121112212222122111221211121121122211112112222121221122112211122122111222111111111111111111111111", "positions_angstrom": [[9.369, 10.219, 11.392], [5.072, 6.774, 6.387], [6.554, 4.947, 8.707], [7.173, 4.714, 11.126], [0.329, 7.995, 11.72], [7.881, 7.636, 6.05], [1.552, 8.604, 6.392], [4.847, 6.641, 10.049], [5.003, 5.251, 9.208], [4.148, 9.952, 6.225], [10.077, 8.996, 10.68], [4.745, 4.051, 10.287], [2.979, 3.093, 6.294], [4.749, 10.298, 12.755], [3.766, 5.393, 8.117], [9.77, 1.144, 8.482], [4.413, 2.364, 6.526], [4.952, 7.944, 10.982], [8.202, 1.289, 8.885], [7.91, 2.676, 9.673], [1.189, 4.68, 7.876], [5.832, 3.13, 6.218], [2.232, 0.316, 12.408], [2.469, 7.542, 7.257], [9.342, 5.638, 5.329], [0.976, 6.491, 11.735], [3.597, 10.365, 11.606], [9.357, 4.074, 5.775], [6.7, 7.83, 8.241], [0.802, 9.751, 7.256], [0.986, 6.138, 10.108], [0.252, 5.694, 8.737], [4.373, 0.968, 5.677], [9.897, 6.681, 7.737], [2.63, 5.498, 5.794], [8.884, 8.221, 9.831], [3.447, 0.871, 8.679], [0.122, 0.125, 14.091], [0.681, 9.694, 9.718], [6.009, 2.76, 12.374], [0.188, 5.654, 12.881], [7.42, 2.819, 6.498], [1.883, 1.278, 8.496], [4.835, 4.962, 12.692], [0.444, 3.66, 5.688], [4.423, 2.023, 8.114], [1.805, 4.212, 6.419], [0.62, 0.262, 8.495], [6.363, 8.65, 10.694], [3.784, 10.035, 7.817], [9.432, 7.019, 6.196], [6.34, 7.835, 6.664], [3.638, 8.888, 10.879], [9.358, 4.935, 9.444], [7.392, 8.763, 9.452], [2.57, 6.403, 12.109], [8.34, 2.939, 5.089], [7.462, 1.465, 7.431], [7.572, 4.594, 17.071], [3.753, 0.805, 10.285], [5.707, 4.132, 11.605], [7.852, 4.346, 9.638], [3.961, 6.284, 12.912], [3.541, 6.37, 6.842], [8.438, 3.956, 7.174], [7.533, 10.375, 9.287], [2.795, 9.296, 5.52], [7.141, 2.384, 13.457], [5.598, 9.187, 6.1], [2.394, 9.885, 14.901], [0.24, 7.899, 5.653], [1.756, 0.514, 13.955], [7.748, 3.082, 21.892], [1.362, 3.261, 18.277], [2.198, 6.812, 19.745], [7.986, 9.539, 13.851], [7.747, 10.083, 21.893], [3.909, 1.328, 22.39], [1.378, 8.782, 18.868], [1.244, 6.577, 23.485], [7.791, 1.33, 23.85], [10.276, 6.579, 22.091], [10.275, 3.079, 22.093], [5.252, 0.984, 18.091], [2.538, 4.828, 23.861], [1.244, 3.077, 23.485], [2.665, 4.364, 16.044], [3.353, 0.136, 17.981], [0.706, 1.083, 17.006], [7.791, 4.83, 23.848], [6.498, 3.077, 23.479], [3.514, 8.324, 20.288], [9.161, 4.828, 22.377], [2.656, 2.871, 19.698], [4.781, 4.951, 18.511], [7.74, 10.297, 19.765], [0.098, 1.328, 23.906], [8.836, 1.407, 15.781], [6.629, 8.161, 15.546], [5.352, 1.327, 23.911], [3.427, 4.849, 20.204], [8.436, 6.952, 17.923], [1.244, 10.077, 23.485], [0.097, 4.829, 23.907], [2.498, 6.581, 21.904], [6.391, 4.563, 19.749], [7.85, 3.141, 19.781], [8.899, 4.854, 20.256], [5.898, 9.897, 14.332], [10.274, 10.077, 22.094], [10.102, 3.953, 15.615], [3.844, 1.233, 20.251], [5.022, 10.078, 22.098], [6.498, 6.576, 23.479], [2.538, 1.331, 23.862], [5.351, 8.326, 23.91], [6.813, 6.473, 16.647], [9.161, 1.328, 22.378], [1.273, 1.199, 19.853], [2.496, 3.082, 21.902], [7.749, 6.582, 21.892], [7.662, 6.376, 19.746], [6.029, 6.701, 18.567], [2.539, 8.33, 23.859], [3.91, 8.327, 22.388], [8.649, 8.298, 20.145], [9.959, 8.216, 18.395], [5.351, 4.827, 23.91], [7.79, 8.329, 23.847], [9.03, 1.443, 20.315], [2.569, 10.109, 19.778], [1.237, 2.995, 16.242], [0.097, 8.326, 23.907], [5.022, 3.078, 22.098], [6.247, 9.826, 18.612], [6.498, 10.076, 23.48], [9.162, 8.328, 22.377], [9.339, 10.218, 18.514], [6.576, 1.582, 19.582], [9.737, 8.844, 16.281], [5.022, 6.577, 22.096], [3.909, 4.827, 22.389], [2.496, 10.084, 21.903], [0.339, 6.606, 19.297], [5.031, 10.441, 16.075], [8.54, 1.987, 12.809], [2.968, 5.974, 18.088], [3.286, 7.932, 16.626], [8.475, 8.235, 15.029], [3.633, 6.446, 14.471], [10.125, 0.095, 15.933], [1.13, 6.451, 15.669], [7.999, 2.947, 16.34], [6.521, 2.154, 16.924], [10.332, 1.4, 18.702], [7.448, 3.523, 14.633], [8.998, 2.682, 18.086], [5.003, 5.552, 16.556], [8.613, 6.432, 15.062], [10.187, 5.555, 14.648], [1.882, 1.979, 14.612], [2.86, 6.215, 16.116], [9.092, 0.302, 13.019], [3.362, 9.718, 16.385], [4.257, 2.984, 18.368], [4.98, 7.504, 12.56], [6.522, 1.183, 14.312]]}, "structure_after_r2SCAN": {"cell_angstrom": [10.5, 10.5, 29.0], "elements": "O O O O O O Si O Si Si Si O O O O O Si Si Si O O O O O O Si Si Si O O O Si O O O O Si O O O O Si O O O O Si Si O O Si Si O O Si O O O O O Si Si Si Si O O O Si O O O Si O O Hf O O Hf O Hf O O O Hf O Hf O O O O Hf O Hf Hf Hf Hf O O O O O O Hf O O O Hf O Hf O O O O Hf O O Hf Hf O O O Hf O O Hf O Hf O O O Hf Hf O O O Hf Hf O O O O Hf O O O O O O Ga O Ga O W O Ga O O O O Ga O W Ga Ga O O O", "tags": "10111001101101000101001001100010000101111001000010001111001111100101010121112212222122111221211121121122211112112222121221122112211122122111222111111111111111111111111", "positions_angstrom": [[9.368, 10.212, 11.334], [5.072, 6.774, 6.387], [6.566, 4.933, 8.682], [7.18, 4.708, 11.104], [0.343, 7.992, 11.709], [7.881, 7.636, 6.05], [1.552, 8.604, 6.392], [4.892, 6.619, 10.032], [5.017, 5.239, 9.182], [4.148, 9.952, 6.225], [10.098, 8.985, 10.655], [4.746, 4.039, 10.253], [2.979, 3.093, 6.294], [4.715, 10.25, 12.701], [3.766, 5.393, 8.117], [9.77, 1.144, 8.482], [4.413, 2.364, 6.526], [4.981, 7.928, 10.949], [8.202, 1.289, 8.885], [7.915, 2.676, 9.67], [1.189, 4.68, 7.876], [5.832, 3.13, 6.218], [2.191, 0.21, 12.336], [2.469, 7.542, 7.257], [9.342, 5.638, 5.329], [0.994, 6.49, 11.698], [3.575, 10.312, 11.551], [9.357, 4.074, 5.775], [6.7, 7.83, 8.241], [0.802, 9.751, 7.256], [0.99, 6.161, 10.079], [0.252, 5.694, 8.737], [4.373, 0.968, 5.677], [9.897, 6.681, 7.737], [2.63, 5.498, 5.794], [8.909, 8.211, 9.8], [3.447, 0.871, 8.679], [0.086, 0.032, 14.017], [0.711, 9.688, 9.712], [5.995, 2.71, 12.276], [0.221, 5.623, 12.829], [7.42, 2.819, 6.498], [1.883, 1.278, 8.496], [4.87, 4.947, 12.663], [0.444, 3.66, 5.688], [4.423, 2.023, 8.114], [1.805, 4.212, 6.419], [0.62, 0.262, 8.495], [6.403, 8.626, 10.7], [3.784, 10.035, 7.817], [9.432, 7.019, 6.196], [6.34, 7.835, 6.664], [3.663, 8.853, 10.797], [9.368, 4.931, 9.444], [7.414, 8.756, 9.443], [2.596, 6.38, 12.017], [8.34, 2.939, 5.089], [7.462, 1.465, 7.431], [7.534, 4.528, 16.995], [3.758, 0.796, 10.275], [5.716, 4.112, 11.559], [7.863, 4.341, 9.618], [3.965, 6.254, 12.844], [3.541, 6.37, 6.842], [8.438, 3.956, 7.174], [7.53, 10.368, 9.274], [2.795, 9.296, 5.52], [7.115, 2.325, 13.361], [5.598, 9.187, 6.1], [2.352, 9.743, 14.808], [0.24, 7.899, 5.653], [1.723, 0.394, 13.882], [7.568, 3.005, 21.774], [1.295, 3.208, 18.141], [2.069, 6.732, 19.616], [7.957, 9.477, 13.768], [7.568, 10.006, 21.775], [3.73, 1.251, 22.272], [1.262, 8.702, 18.732], [1.064, 6.5, 23.367], [7.612, 1.253, 23.732], [10.096, 6.502, 21.973], [10.095, 3.002, 21.975], [5.17, 0.925, 17.936], [2.359, 4.751, 23.743], [1.064, 3.0, 23.367], [2.58, 4.288, 15.878], [3.282, 0.048, 17.869], [0.631, 0.994, 16.918], [7.611, 4.753, 23.73], [6.319, 3.0, 23.362], [3.379, 8.246, 20.178], [8.982, 4.751, 22.259], [2.54, 2.791, 19.58], [4.665, 4.868, 18.412], [7.61, 10.216, 19.643], [-0.082, 1.251, 23.788], [8.792, 1.348, 15.676], [6.568, 8.071, 15.435], [5.172, 1.25, 23.793], [3.304, 4.771, 20.097], [8.309, 6.899, 17.812], [1.065, 10.0, 23.368], [-0.082, 4.752, 23.789], [2.318, 6.504, 21.786], [6.277, 4.479, 19.634], [7.731, 3.065, 19.649], [8.773, 4.774, 20.142], [5.875, 9.826, 14.243], [10.094, 10.0, 21.976], [10.037, 3.868, 15.507], [3.7, 1.155, 20.15], [4.842, 10.001, 21.98], [6.318, 6.5, 23.361], [2.359, 1.254, 23.744], [5.171, 8.25, 23.792], [6.718, 6.381, 16.534], [8.982, 1.251, 22.26], [1.151, 1.123, 19.72], [2.317, 3.005, 21.784], [7.569, 6.504, 21.774], [7.54, 6.296, 19.628], [5.912, 6.607, 18.453], [2.359, 8.253, 23.741], [3.731, 8.25, 22.27], [8.525, 8.223, 20.039], [9.838, 8.14, 18.277], [5.172, 4.75, 23.792], [7.611, 8.252, 23.729], [8.896, 1.365, 20.203], [2.451, 10.027, 19.644], [1.175, 2.905, 16.128], [-0.083, 8.249, 23.789], [4.843, 3.0, 21.98], [6.123, 9.747, 18.499], [6.319, 9.999, 23.362], [8.982, 8.25, 22.259], [9.205, 10.14, 18.39], [6.465, 1.505, 19.447], [9.659, 8.758, 16.18], [4.843, 6.5, 21.978], [3.73, 4.75, 22.271], [2.317, 10.007, 21.785], [0.209, 6.531, 19.188], [4.98, 10.382, 15.966], [8.536, 1.958, 12.745], [2.839, 5.858, 17.976], [3.267, 7.828, 16.579], [8.412, 8.141, 14.919], [3.569, 6.407, 14.386], [10.062, 0.008, 15.839], [1.059, 6.393, 15.596], [7.96, 2.897, 16.219], [6.478, 2.096, 16.806], [10.21, 1.303, 18.582], [7.388, 3.478, 14.531], [8.934, 2.614, 17.982], [4.91, 5.444, 16.459], [8.552, 6.341, 14.943], [10.142, 5.489, 14.564], [1.862, 1.854, 14.546], [2.795, 6.131, 16.016], [9.055, 0.263, 12.96], [3.332, 9.602, 16.286], [4.156, 2.898, 18.262], [4.976, 7.492, 12.532], [6.508, 1.11, 14.201]]}, "run_times": ["melt and quench of 2 cells with the learned potential PET-MAD, 64 runs (167 atoms): 2,090 to 6,713 s each on 4 vCPUs (AMD EPYC, Intel Xeon).", "r²SCAN relaxation, 127 runs (167 atoms): 114 to 1,337 s each on 16 vCPUs (AMD EPYC, Intel Xeon).", "HSE06 single point, 4 runs (167 atoms): 432 to 1,443 s each on 16 vCPUs (AMD EPYC, Intel Xeon)."]}